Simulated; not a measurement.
{"subject": "A step of wet etching: the Si–H bond of Si–H at a corner of a ten-atom cage cut from silicon and capped with H, as on a (111) face, attacked in water by water, helped by H₃PO₄, with 3 further water molecules", "context": "The cluster is a free molecule that stands for one site of silicon, with no lattice to hold it. The etchant is met in hot phosphoric acid. Clusters and etchants are crossed systematically, so this needn't be a workable etch, and one step's rate isn't a film's etch rate.", "cluster_smiles": "[SiH2]1[SiH]2[SiH2][SiH]3[SiH2][SiH]1[SiH2][Si:1]([H:2])([SiH2]2)[SiH2]3", "etchant_smiles": "[OH2:3].OP(O)(O)=O", "numbered_atoms": "1 is the centre, 2 leaves it, and 3 or an atom like it attacks. Protons on N, O, S and halogens are free to move, so the names are of the starting forms.", "total_charge": 0, "method": {"search": "A learned potential (OrbMol-v2), with a correction for the solvent that we fitted to DFT, searched at random for the complexes, intermediates and saddles, with protons passing directly or by way of the other molecules. It kept only paths on which the named etchant breaks the named bond, though a water may bind the centre too, and which leave the cluster's other bonds whole. So an attack by another of the molecules, on another bond or on a capping group may be faster. Most of that search ran on a quicker network that we taught to copy the potential, which then refined the lowest. All structures are closed shells, so no path by way of radicals, or of the solid's own electrons and holes, was searched.", "structures_and_vibrations": "B3LYP-D4 in PySCF, in a C-PCM continuum of water with SMD's radii (but at least 2 Å for metals), then converged the lowest candidates, followed each saddle downhill to both its ends by relaxations in short steps, and gave the vibrations, by differences of its forces. Its basis is def2-SVP on H to F, and def2-TZVP on heavier atoms without the main groups' f functions, with diffuse functions on N, chalcogens and halogens. Every structure, vibration and energy here is from DFT or beyond. ", "energies": "Final energies are single points by PySCF, in the def2-TZVPD basis with density fitting, in SMD's continuum of water at 25 °C, with SMD18's radii for Br and I and at least 2 Å for each metal. Elements past Kr have def2's scalar-relativistic core potentials, and there is no other relativity, no spin–orbit coupling and no counterpoise correction. The second continuum is C-PCM, with 1.2 times the van der Waals radii (1.32 Å for H, and at least 2.4 Å for metals) and no surface tensions. The values in a vacuum are on the same structures. There most ions with two or more negative charges don't bind their last electrons, which only the basis holds in. CCSD(T) is a composite estimate of its basis limit in a vacuum, with ωB97M-V's solvation energy added: Hartree–Fock in quadruple zeta, MP2's correlation extrapolated from triple and quadruple zeta (both by PySCF), and Psi4's DLPNO-CCSD(T) less its local MP2 in triple zeta, with its normal cut-offs, but for a tight one on pairs and looser ones on triples. The bases are jun-cc-pV(n+d)Z for H, B to F and Al to Cl, cc-pwCVnZ for the d block, and aug-cc-pwCVnZ less its highest diffuse shell for the heavier p block, with core potentials from Cu on. The d block's outer cores and the heavier p block's d shells are correlated, and other cores are frozen. On 14 small reactions of ours, the local approximation was 0.014 eV (0.6% of their mean size) from canonical CCSD(T) on average, and at most 0.04 eV (3%), and bound every complex a little too weakly.", "charges_and_bond_orders": "Charges, Wiberg's bond orders (both in intrinsic atomic orbitals) and frontier levels are ωB97M-V's in SMD. Atoms are numbered by their lines in that point's own structure, and angles are in degrees.", "free_energies": "A free energy adds to each method's energy the zero-point and thermal terms of a rigid rotor and harmonic oscillator, with Grimme's free-rotor entropy for soft modes, at 1 mol/L. Each state is the lowest arrangement that was found for it, with no symmetry number or entropy of conformers, so values are for one bond. Changes of conformer and of hydrogen bonds, the moves of protons away from an intermediate's centre or within the reactants' and products' complexes, and a metal's uptake of water are all taken to be fast.", "barriers_and_rates": "The barrier is the largest rise in free energy along the path, from the separate reactants, their complex, or any intermediate that is reached before that rise's top. B3LYP-D4, with estimated thermal terms, judges which minima off the path are so reached. But where such a minimum seemed deep enough to raise the barrier, and its way in lay within about 30 kJ/mol of that top, ωB97M-V at 25 °C settles it for all methods. Every method's barrier is along the path that is lowest by ωB97M-V, which needn't be its own lowest. Rates are Eyring's, with no tunnelling or recrossing. The continuum is that of pure water at 25 °C at every temperature, which is a rough stand-in for a hot or concentrated bath, and its own entropy is counted in the energy. Bringing molecules together costs a gas's entropy here, so a barrier from the separate reactants probably grows too fast with temperature, by roughly 15 kJ/mol in 100 K, and these rates give no reliable activation energy."}, "known_errors": "These calculations missed their check against measurements, in every method. On 31 measured rates of molecules in water, ωB97M-V's barriers are 13 kJ/mol (17%) off on average, which is over a hundredfold in rate. It orders 49 of 53 clearly different pairs of molecules' rates rightly, but its differences are about as far off as the measured ones are large. Against 19 etch rates of Si, Ge and their compounds, each taken as one site's barrier, it's 27 kJ/mol (30%) off, and orders only 16 of 21 clear pairs rightly, so it doesn't predict selectivities. Its 22 activation energies are 30 kJ/mol (51%) too low on average. No molecule tested an oxidation, fluoride's attack on Si, or any bond of Si or Ge but Si–O, and nothing tested HfO₂, ZrO₂, a low-k film or any III–V compound but AlN. For Si–Si and Si–H bonds, ωB97M-V's barriers are 4 kJ/mol (5%) off on average against five etch rates of silicon, in baths with no oxidant. Water's own path also runs in such a bath, so a barrier above water's doesn't mean that this etchant slows the step. In our own tests, three new searches in place of the one, with an earlier and less thorough way of following them up, moved 102 barriers by 4 kJ/mol (6%) on average, 13 of them by over 10, and by at most 26. Converging and vibrating the structures again in a triple-zeta basis on every atom moved 21 smaller cases' barriers by 1.2 kJ/mol (1.4%) on average, and by at most 4. The forces leave out the grid's response. Adding it, on a finer grid, moved 34 structures' free energies by 0.3 kJ/mol on average (0.4% of a typical barrier), and by at most 3.", "separate_reactants": {"about": "The zero of every level is the cluster alone at 1 mol/L, and the etchant together with its waters at 1 mol/L, each in the continuum.", "cluster": {"centre": "Si8", "centre's_charge": 0.03, "centre's_neighbours": [{"atoms": "Si8–H22", "group": "H, which leaves", "length_ang": 1.492, "bond_order": 0.96, "charge": -0.08}, {"atoms": "Si8–Si7", "group": "SiH₂(Si)", "length_ang": 2.347, "bond_order": 0.99, "charge": 0.24, "angle_from_the_leaving_atom": 110}, {"atoms": "Si8–Si9", "group": "SiH₂(Si)", "length_ang": 2.347, "bond_order": 0.99, "charge": 0.24, "angle_from_the_leaving_atom": 110}, {"atoms": "Si8–Si10", "group": "SiH₂(Si)", "length_ang": 2.347, "bond_order": 0.99, "charge": 0.24, "angle_from_the_leaving_atom": 110}], "highest_filled_eV": -9.508, "lowest_empty_eV": 0.382}, "etchant_with_its_waters": {"molecules": "H₃PO₄ + 4 H₂O", "highest_filled_eV": -11.133}}, "mechanism": "associative: the centre takes a new group, and the bond breaks afterwards", "lowest_path_found": [{"point": "the reactants' complex", "molecules": "Si₁₀H₁₆ + H₃PO₄ + 4 H₂O", "free_energy_at_25_C_kJ_per_mol": {"ωB97M-V": 24.1, "PBE0-D3(BJ)": 21.4, "r²SCAN-D4": 24.9, "LC-ωPBE-D3(BJ)": 20.4, "ωB97M-V in C-PCM": 36.3}, "energy_without_thermal_terms_by_ωB97M-V_kJ_per_mol": -33.0, "centre": "Si8", "centre's_charge": 0.03, "centre's_neighbours": [{"atoms": "Si8–H9", "group": "H, which leaves", "length_ang": 1.49, "bond_order": 0.96, "charge": -0.08}, {"atoms": "Si8–Si7", "group": "SiH₂(Si)", "length_ang": 2.347, "bond_order": 0.99, "charge": 0.24, "angle_from_the_leaving_atom": 110}, {"atoms": "Si8–Si10", "group": "SiH₂(Si)", "length_ang": 2.349, "bond_order": 0.99, "charge": 0.24, "angle_from_the_leaving_atom": 109}, {"atoms": "Si8–Si11", "group": "SiH₂(Si)", "length_ang": 2.346, "bond_order": 0.99, "charge": 0.23, "angle_from_the_leaving_atom": 110}]}, {"point": "saddle 1", "what": "Between the two ends of its descents, Si8–O12 forms and H45 moves from O12 to O20.", "unstable_mode_per_cm": "401i", "that_mode_mostly_changes": ["O12–H45", "O20–H45"], "free_energy_at_25_C_kJ_per_mol": {"ωB97M-V": 147.8, "PBE0-D3(BJ)": 134.9, "r²SCAN-D4": 130.7, "LC-ωPBE-D3(BJ)": 151.5, "ωB97M-V in C-PCM": 154.2}, "energy_without_thermal_terms_by_ωB97M-V_kJ_per_mol": 101.1, "note": "By ωB97M-V, with the thermal terms, it lies under a neighbouring minimum, and so is no barrier from that side.", "centre": "Si8", "centre's_charge": 0.47, "centre's_neighbours": [{"atoms": "Si8–H9", "group": "H, which leaves", "length_ang": 1.569, "bond_order": 0.64, "charge": -0.28}, {"atoms": "Si8–Si7", "group": "SiH₂(Si)", "length_ang": 2.371, "bond_order": 0.92, "charge": 0.16, "angle_from_the_leaving_atom": 91}, {"atoms": "Si8–Si10", "group": "SiH₂(Si)", "length_ang": 2.367, "bond_order": 0.93, "charge": 0.18, "angle_from_the_leaving_atom": 91}, {"atoms": "Si8–Si11", "group": "SiH₂(Si)", "length_ang": 2.49, "bond_order": 0.74, "charge": 0.04, "angle_from_the_leaving_atom": 167}, {"atoms": "Si8–O12", "group": "OH", "length_ang": 1.807, "bond_order": 0.5, "charge": -0.77, "hydrogen_bonds_accepted": 1, "angle_from_the_leaving_atom": 81}], "other_changing_bonds": [{"atoms": "O12–H45", "length_ang": 1.253, "bond_order": 0.37}, {"atoms": "O20–H45", "length_ang": 1.164, "bond_order": 0.46}]}, {"point": "intermediate 1", "what": "an adduct", "molecules": "Si₁₀H₁₇O⁻ + H₃PO₄ + H₃O⁺ + 2 H₂O", "free_energy_at_25_C_kJ_per_mol": {"ωB97M-V": 154.3, "PBE0-D3(BJ)": 139.3, "r²SCAN-D4": 134.5, "LC-ωPBE-D3(BJ)": 158.0, "ωB97M-V in C-PCM": 161.8}, "energy_without_thermal_terms_by_ωB97M-V_kJ_per_mol": 103.6, "centre": "Si8", "centre's_charge": 0.48, "centre's_neighbours": [{"atoms": "Si8–H9", "group": "H, which leaves", "length_ang": 1.587, "bond_order": 0.6, "charge": -0.29}, {"atoms": "Si8–Si7", "group": "SiH₂(Si)", "length_ang": 2.362, "bond_order": 0.93, "charge": 0.18, "angle_from_the_leaving_atom": 90}, {"atoms": "Si8–Si10", "group": "SiH₂(Si)", "length_ang": 2.366, "bond_order": 0.93, "charge": 0.19, "angle_from_the_leaving_atom": 90}, {"atoms": "Si8–Si11", "group": "SiH₂(Si)", "length_ang": 2.506, "bond_order": 0.71, "charge": 0.01, "angle_from_the_leaving_atom": 169}, {"atoms": "Si8–O12", "group": "OH", "length_ang": 1.783, "bond_order": 0.54, "charge": -0.81, "hydrogen_bonds_accepted": 2, "angle_from_the_leaving_atom": 82}]}, {"point": "saddle 2", "what": "Between the two ends of its descents, Si8–H9 breaks, H40 moves from O16 to H9 and H44 moves from O19 to O17.", "unstable_mode_per_cm": "977i", "that_mode_mostly_changes": ["H9–H40", "O16–H40"], "free_energy_at_25_C_kJ_per_mol": {"ωB97M-V": 161.7, "PBE0-D3(BJ)": 142.1, "r²SCAN-D4": 132.2, "LC-ωPBE-D3(BJ)": 162.6, "ωB97M-V in C-PCM": 172.7}, "energy_without_thermal_terms_by_ωB97M-V_kJ_per_mol": 113.0, "centre": "Si8", "centre's_charge": 0.51, "centre's_neighbours": [{"atoms": "Si8–H9", "group": "H, which leaves", "length_ang": 1.725, "bond_order": 0.39, "charge": -0.29}, {"atoms": "Si8–Si7", "group": "SiH₂(Si)", "length_ang": 2.355, "bond_order": 0.94, "charge": 0.2, "angle_from_the_leaving_atom": 88}, {"atoms": "Si8–Si10", "group": "SiH₂(Si)", "length_ang": 2.356, "bond_order": 0.94, "charge": 0.2, "angle_from_the_leaving_atom": 85}, {"atoms": "Si8–Si11", "group": "SiH₂(Si)", "length_ang": 2.465, "bond_order": 0.77, "charge": 0.05, "angle_from_the_leaving_atom": 172}, {"atoms": "Si8–O12", "group": "OH", "length_ang": 1.75, "bond_order": 0.6, "charge": -0.82, "hydrogen_bonds_accepted": 2, "angle_from_the_leaving_atom": 80}], "other_changing_bonds": [{"atoms": "H9–H40", "length_ang": 1.08, "bond_order": 0.3}, {"atoms": "O16–H40", "length_ang": 1.147, "bond_order": 0.5}, {"atoms": "O17–H44", "length_ang": 1.443, "bond_order": 0.23}, {"atoms": "O19–H44", "length_ang": 1.053, "bond_order": 0.59}]}, {"point": "the products' complex", "molecules": "Si₁₀H₁₆O + H₃PO₄ + H₂ + 3 H₂O", "free_energy_at_25_C_kJ_per_mol": {"ωB97M-V": -15.8, "PBE0-D3(BJ)": -12.3, "r²SCAN-D4": -19.6, "LC-ωPBE-D3(BJ)": -15.0, "ωB97M-V in C-PCM": -14.9}, "energy_without_thermal_terms_by_ωB97M-V_kJ_per_mol": -47.2, "centre": "Si8", "centre's_charge": 0.53, "centre's_neighbours": [{"atoms": "Si8–H9", "group": "H₂, which leaves", "length_ang": 7.649, "bond_order": 0, "charge": 0.0}, {"atoms": "Si8–Si7", "group": "SiH₂(Si)", "length_ang": 2.347, "bond_order": 0.97, "charge": 0.22}, {"atoms": "Si8–Si10", "group": "SiH₂(Si)", "length_ang": 2.354, "bond_order": 0.95, "charge": 0.19}, {"atoms": "Si8–Si11", "group": "SiH₂(Si)", "length_ang": 2.353, "bond_order": 0.95, "charge": 0.2}, {"atoms": "Si8–O12", "group": "OH", "length_ang": 1.68, "bond_order": 0.73, "charge": -0.86, "hydrogen_bonds_accepted": 1}]}], "barrier": {"at_25_C_kJ_per_mol": {"ωB97M-V": 161.7, "PBE0-D3(BJ)": 142.1, "r²SCAN-D4": 134.5, "LC-ωPBE-D3(BJ)": 162.6, "ωB97M-V in C-PCM": 172.7}, "range_over_the_methods_kJ_per_mol": 38.2, "that_range_as_percent_of_ωB97M-V's_barrier": 24, "by_ωB97M-V_it_runs": "from the separate reactants to saddle 2", "its_parts_by_ωB97M-V_kJ_per_mol": {"energy_in_a_vacuum": 89.7, "the_continuum": 23.2, "zero_point_energy": -9.9, "thermal_enthalpy": -1.6, "minus_T_times_entropy": 60.4}, "the_same_rise_by_the_structures'_B3LYP-D4_kJ_per_mol": 167.1}, "rates": [{"celsius": 25, "barrier_by_ωB97M-V_kJ_per_mol": 161.7, "log10_of_the_rate_per_second_with_1_mol_per_L_of_etchant": {"ωB97M-V": -15.5, "PBE0-D3(BJ)": -12.1, "r²SCAN-D4": -10.8, "LC-ωPBE-D3(BJ)": -15.7, "ωB97M-V in C-PCM": -17.5}, "log10_of_the_dilute_rate_constant_from_the_separate_reactants_by_ωB97M-V_L_per_mol_s": -15.5}, {"celsius": 80, "barrier_by_ωB97M-V_kJ_per_mol": 173.7, "log10_of_the_rate_per_second_with_1_mol_per_L_of_etchant": {"ωB97M-V": -12.8, "PBE0-D3(BJ)": -9.9, "r²SCAN-D4": -8.6, "LC-ωPBE-D3(BJ)": -12.9, "ωB97M-V in C-PCM": -14.4}}, {"celsius": 160, "barrier_by_ωB97M-V_kJ_per_mol": 191.2, "log10_of_the_rate_per_second_with_1_mol_per_L_of_etchant": {"ωB97M-V": -10.1, "PBE0-D3(BJ)": -7.7, "r²SCAN-D4": -6.5, "LC-ωPBE-D3(BJ)": -10.2, "ωB97M-V in C-PCM": -11.4}}], "another_path": {"mechanism": "direct: no adduct of the new group was found to lie on the path", "points": ["the reactants' complex", {"point": "saddle 3", "what": "Between the two ends of its descents, Si8–O20 forms, Si8–H9 breaks, H40 moves from O16 to H9 and H46 moves from O20 to O17.", "unstable_mode_per_cm": "1027i", "that_mode_mostly_changes": ["H9–H40", "O16–H40"], "free_energy_at_25_C_kJ_per_mol": {"ωB97M-V": 166.7, "PBE0-D3(BJ)": 149.2, "r²SCAN-D4": 141.1, "LC-ωPBE-D3(BJ)": 166.4, "ωB97M-V in C-PCM": 168.9}, "energy_without_thermal_terms_by_ωB97M-V_kJ_per_mol": 118.0, "centre": "Si8", "centre's_charge": 0.45, "centre's_neighbours": [{"atoms": "Si8–H9", "group": "H, which leaves", "length_ang": 1.813, "bond_order": 0.36, "charge": -0.29}, {"atoms": "Si8–Si7", "group": "SiH₂(Si)", "length_ang": 2.352, "bond_order": 0.95, "charge": 0.23, "angle_from_the_leaving_atom": 84}, {"atoms": "Si8–Si10", "group": "SiH₂(Si)", "length_ang": 2.433, "bond_order": 0.82, "charge": 0.1, "angle_from_the_leaving_atom": 168}, {"atoms": "Si8–Si11", "group": "SiH₂(Si)", "length_ang": 2.352, "bond_order": 0.95, "charge": 0.21, "angle_from_the_leaving_atom": 88}, {"atoms": "Si8–O20", "group": "OH₂", "length_ang": 1.802, "bond_order": 0.53, "charge": -0.7, "hydrogen_bonds_accepted": 0, "angle_from_the_leaving_atom": 80}], "other_changing_bonds": [{"atoms": "H9–H40", "length_ang": 1.066, "bond_order": 0.33}, {"atoms": "O16–H40", "length_ang": 1.162, "bond_order": 0.48}, {"atoms": "O17–H46", "length_ang": 1.555, "bond_order": 0.17}, {"atoms": "O20–H46", "length_ang": 1.026, "bond_order": 0.64}]}, "the products' complex"], "barrier_at_25_C_kJ_per_mol": {"ωB97M-V": 166.7, "PBE0-D3(BJ)": 149.2, "r²SCAN-D4": 141.1, "LC-ωPBE-D3(BJ)": 166.4, "ωB97M-V in C-PCM": 168.9}}, "net_reaction": {"about": "That bond's reaction with the neutral reagent, between separate molecules in the continuum with no explicit water, each at 1 mol/L but for water, which is pure. Against eight measured equilibria, ωB97M-V's net reactions are 28 kJ/mol (109%) too favourable for the four in which HF replaces a borate's OH, and 6 (47%) off on average for the rest.", "smiles": "O + [SiH2]1[SiH]2[SiH2][SiH]3[SiH2][SiH]1[SiH2][SiH]([SiH2]2)[SiH2]3 >> O[Si]12[SiH2][SiH]3[SiH2][SiH]([SiH2][SiH]([SiH2]3)[SiH2]1)[SiH2]2 + [H][H]", "free_energy_at_25_C_kJ_per_mol": {"ωB97M-V": -37.4, "PBE0-D3(BJ)": -30.8, "r²SCAN-D4": -42.5, "LC-ωPBE-D3(BJ)": -33.0, "CCSD(T)": -34.0, "ωB97M-V in C-PCM": -44.7}, "energy_without_thermal_terms_by_ωB97M-V_kJ_per_mol": -24.8}, "starts_in_the_search": 8826, "series": ["Si–H on cages cut from silicon, in which what changes is the site", "Si–H at a corner of a ten-atom cage cut from silicon and capped with H, as on a (111) face with each etchant"], "structures_ang": {"the separate cluster": ["Si 2.608 -0.470 -0.555", "Si 1.339 -1.629 1.045", "Si -0.480 -2.666 -0.016", "Si -1.821 -1.046 -1.058", "Si -0.543 0.114 -2.649", "Si 1.279 1.159 -1.601", "Si 0.479 2.664 0.014", "Si -0.793 1.516 1.619", "Si 0.545 -0.113 2.651", "Si -2.605 0.468 0.556", "H 3.126 -1.426 -1.574", "H 3.776 0.179 0.103", "H 2.189 -2.660 1.708", "H -1.287 -3.418 0.986", "H 0.016 -3.638 -1.030", "H -2.979 -1.706 -1.727", "H -0.052 -0.833 -3.688", "H -1.392 1.138 -3.322", "H 2.089 1.896 -2.615", "H -0.364 3.701 -0.643", "H 1.624 3.352 0.674", "H -1.299 2.478 2.642", "H -0.253 -0.840 3.678", "H 1.694 0.539 3.339", "H -3.433 -0.253 1.562", "H -3.466 1.494 -0.097"], "the reactants' complex": ["Si 2.789 2.858 2.870", "Si 1.991 1.061 4.153", "Si -0.322 1.312 4.466", "Si -1.402 1.320 2.383", "Si -0.588 3.108 1.099", "Si 1.725 2.872 0.777", "Si 2.176 0.851 -0.327", "Si 1.339 -0.947 0.926", "H 1.622 -2.236 0.232", "Si 2.405 -0.952 3.019", "Si -0.969 -0.702 1.271", "O -0.657 2.387 -3.166", "O -0.147 -0.067 -4.265", "P -0.794 -1.256 -3.653", "O -2.287 -1.049 -3.212", "O 0.019 -1.708 -2.379", "O -0.847 -2.456 -4.659", "O -1.035 -3.743 -1.036", "O -2.821 1.191 -2.058", "O -1.549 -4.703 -3.589", "H 2.527 4.140 3.582", "H 4.262 2.732 2.686", "H 2.679 1.044 5.477", "H -0.843 0.193 5.301", "H -0.599 2.586 5.187", "H -2.874 1.474 2.579", "H -0.865 4.394 1.800", "H -1.285 3.147 -0.215", "H 2.236 4.013 -0.038", "H 3.650 0.696 -0.489", "H 1.569 0.877 -1.684", "H 1.909 -2.095 3.836", "H 3.874 -1.130 2.837", "H -1.700 -0.713 -0.023", "H -1.473 -1.842 2.089", "H -2.497 -0.183 -2.706", "H 0.042 2.604 -2.531", "H -0.378 1.530 -3.573", "H -0.422 -4.177 -0.421", "H -0.381 -2.450 -1.838", "H -1.830 -3.548 -0.514", "H -2.047 1.738 -2.358", "H -2.748 1.146 -1.093", "H -1.123 -3.360 -4.273", "H -1.374 -4.524 -2.636", "H -0.959 -5.435 -3.828"], "saddle 1": ["Si -2.602 -3.053 0.607", "Si -1.092 -3.895 -0.979", "Si -2.015 -3.667 -3.120", "Si -2.349 -1.385 -3.525", "Si -3.966 -0.627 -2.011", "Si -3.059 -0.800 0.141", "Si -1.062 0.433 0.294", "Si 0.787 -0.337 -0.975", "H 1.742 -0.196 0.261", "Si 0.926 -2.696 -0.843", "Si -0.345 -0.202 -3.189", "O 2.075 0.688 -1.720", "O 3.932 2.768 1.072", "P 2.797 2.560 2.013", "O 1.517 3.283 1.458", "O 2.424 1.044 2.251", "O 3.137 3.094 3.435", "O -0.606 3.124 3.023", "O 1.203 3.085 5.106", "O 4.295 1.128 -0.873", "H -2.015 -3.173 1.973", "H -3.862 -3.852 0.598", "H -0.835 -5.339 -0.692", "H -1.081 -4.242 -4.130", "H -3.298 -4.419 -3.222", "H -2.847 -1.197 -4.922", "H -5.220 -1.425 -2.120", "H -4.316 0.795 -2.294", "H -4.037 -0.282 1.146", "H -1.385 1.843 -0.083", "H -0.716 0.484 1.750", "H 1.811 -3.203 -1.938", "H 1.595 -3.100 0.432", "H 0.558 -0.652 -4.303", "H -0.674 1.216 -3.559", "H 0.685 3.224 2.022", "H 2.036 0.910 -2.666", "H 4.194 1.771 -0.089", "H -1.101 2.307 2.843", "H 2.145 0.541 1.429", "H -1.252 3.845 2.943", "H 0.435 3.069 4.488", "H 1.146 2.260 5.614", "H 2.382 3.068 4.137", "H 3.224 0.891 -1.265", "H 4.687 0.310 -0.522"], "intermediate 1": ["Si -2.692 -3.373 1.019", "Si -1.011 -3.906 -0.529", "Si -1.878 -3.745 -2.700", "Si -2.540 -1.526 -3.051", "Si -4.324 -1.098 -1.594", "Si -3.514 -1.216 0.602", "Si -1.775 0.341 0.884", "Si 0.240 -0.116 -0.260", "H 1.058 0.055 1.088", "Si 0.794 -2.416 -0.284", "Si -0.750 -0.080 -2.562", "O 1.327 1.192 -0.796", "O 2.472 1.489 2.369", "P 2.358 3.030 2.071", "O 1.424 3.195 0.825", "O 1.628 3.738 3.253", "O 3.718 3.634 1.922", "O -0.797 2.981 3.725", "O 5.261 2.610 0.233", "O 3.988 0.611 -0.559", "H -2.143 -3.441 2.403", "H -3.800 -4.368 0.934", "H -0.544 -5.302 -0.275", "H -0.827 -4.136 -3.683", "H -3.024 -4.681 -2.880", "H -3.007 -1.366 -4.462", "H -5.429 -2.079 -1.797", "H -4.885 0.261 -1.842", "H -4.616 -0.915 1.565", "H -2.294 1.679 0.465", "H -1.522 0.461 2.357", "H 1.742 -2.688 -1.408", "H 1.524 -2.798 0.964", "H 0.276 -0.380 -3.619", "H -1.250 1.285 -2.947", "H 1.410 2.436 0.143", "H 1.203 1.514 -1.705", "H 1.850 0.873 1.855", "H -1.435 3.546 3.260", "H 0.669 3.434 3.429", "H -0.962 2.086 3.379", "H 4.732 1.771 -0.145", "H 5.399 3.235 -0.501", "H 4.636 3.073 0.938", "H 4.283 0.279 -1.421", "H 3.024 0.821 -0.664"], "saddle 2": ["Si -2.605 -3.125 0.440", "Si -1.001 -3.715 -1.169", "Si -1.897 -3.427 -3.315", "Si -2.442 -1.164 -3.580", "Si -4.167 -0.683 -2.069", "Si -3.316 -0.914 0.103", "Si -1.502 0.552 0.396", "Si 0.413 -0.049 -0.837", "H 1.289 -0.067 0.649", "Si 0.901 -2.352 -0.929", "Si -0.571 0.171 -3.087", "O 1.634 1.149 -1.204", "O 4.276 2.265 1.366", "P 2.799 2.587 1.789", "O 2.031 3.112 0.516", "O 2.107 1.263 2.236", "O 2.814 3.638 2.850", "O 0.271 1.414 4.301", "O 1.098 3.753 4.657", "O 4.290 0.581 -0.603", "H -2.021 -3.262 1.805", "H -3.769 -4.052 0.359", "H -0.611 -5.143 -0.969", "H -0.889 -3.843 -4.331", "H -3.100 -4.287 -3.499", "H -2.922 -0.927 -4.976", "H -5.326 -1.598 -2.276", "H -4.656 0.711 -2.262", "H -4.378 -0.586 1.101", "H -1.944 1.916 -0.024", "H -1.210 0.636 1.857", "H 1.798 -2.614 -2.094", "H 1.646 -2.799 0.285", "H 0.431 -0.128 -4.162", "H -1.001 1.581 -3.368", "H 1.865 2.409 -0.187", "H 1.613 1.509 -2.106", "H 4.353 1.580 0.612", "H -0.630 1.365 3.940", "H 1.701 0.582 1.408", "H 0.866 1.229 3.535", "H 0.674 2.792 4.595", "H 1.531 3.840 5.525", "H 1.844 3.752 3.913", "H 3.351 0.686 -0.887", "H 4.363 -0.339 -0.303"], "the products' complex": ["Si -2.148 -3.198 0.004", "Si -0.517 -2.995 1.679", "Si 1.190 -4.560 1.299", "Si 2.171 -4.161 -0.795", "Si 0.538 -4.367 -2.468", "Si -1.180 -2.811 -2.099", "Si -0.288 -0.640 -2.155", "Si 1.338 -0.408 -0.478", "H -3.563 4.441 2.834", "Si 0.350 -0.812 1.619", "Si 3.050 -1.983 -0.828", "O 1.944 1.154 -0.599", "O -0.495 3.046 1.438", "P 0.337 4.019 0.518", "O 0.502 3.304 -0.877", "O -0.523 5.285 0.198", "O 1.609 4.380 1.194", "O -2.881 4.706 -0.684", "O -2.664 2.097 0.253", "O 3.359 2.267 1.324", "H -2.745 -4.562 0.037", "H -3.240 -2.213 0.243", "H -1.138 -3.243 3.013", "H 2.221 -4.455 2.369", "H 0.626 -5.938 1.339", "H 3.266 -5.145 -1.037", "H 1.151 -4.134 -3.805", "H -0.024 -5.747 -2.455", "H -2.216 -2.942 -3.164", "H 0.316 -0.366 -3.489", "H -1.377 0.355 -1.939", "H 1.363 -0.636 2.698", "H -0.757 0.150 1.867", "H 3.706 -1.722 -2.140", "H 4.086 -1.843 0.233", "H -2.961 3.770 -0.386", "H 2.562 1.493 0.118", "H -1.313 2.643 1.019", "H 1.041 2.448 -0.834", "H -1.467 5.105 -0.154", "H -3.585 5.185 -0.218", "H -2.906 4.268 2.492", "H -2.469 1.424 -0.421", "H -3.338 1.699 0.828", "H 2.818 3.094 1.342", "H 4.250 2.547 1.063"], "saddle 3": ["Si 2.381 -4.359 -0.153", "Si 2.725 -2.589 1.343", "Si 1.259 -2.877 3.148", "Si -0.937 -2.690 2.351", "Si -1.344 -4.345 0.737", "Si 0.210 -4.175 -1.015", "Si -0.028 -2.099 -2.097", "Si 0.007 -0.295 -0.588", "H -1.526 0.200 -1.421", "Si 2.263 -0.542 0.288", "Si -1.266 -0.580 1.368", "O 1.647 3.162 0.171", "O -3.535 4.035 -2.245", "P -2.455 3.225 -1.414", "O -2.414 4.104 -0.125", "O -3.019 1.820 -1.099", "O -1.128 3.129 -2.120", "O -0.667 3.485 1.645", "O 0.927 4.917 -1.700", "O 0.460 1.353 -1.158", "H 2.557 -5.670 0.533", "H 3.367 -4.295 -1.269", "H 4.135 -2.613 1.834", "H 1.502 -1.833 4.185", "H 1.462 -4.207 3.789", "H -1.905 -2.851 3.476", "H -2.727 -4.193 0.203", "H -1.249 -5.695 1.362", "H -0.045 -5.265 -2.003", "H 1.096 -1.941 -3.066", "H -1.291 -2.109 -2.885", "H 3.276 -0.380 -0.802", "H 2.585 0.524 1.288", "H -2.720 -0.406 1.098", "H -0.879 0.475 2.353", "H 1.534 3.915 -0.476", "H 2.579 3.134 0.436", "H -3.751 3.650 -3.112", "H -1.713 3.834 0.578", "H -2.257 0.960 -1.263", "H -0.878 2.645 2.083", "H 0.212 3.344 1.222", "H 0.126 4.379 -1.906", "H 0.588 5.762 -1.368", "H 1.051 1.978 -0.590", "H -0.213 1.977 -1.616"]}, "run_times": ["search by a learned potential (OrbMol-v2) plus a model of solvation (46 atoms): 2,143 s on 32 vCPUs (AMD EPYC).", "convergence of saddles, with the descents to their ends, by B3LYP-D4 in C-PCM water, in PySCF, 3 runs (46 atoms): 4,132 to 20,870 s each on 32 vCPUs (AMD EPYC).", "relaxation of the lowest candidates by B3LYP-D4 in C-PCM water, in PySCF, 4 runs (46 atoms): 152 to 3,765 s each on 32 vCPUs (AMD EPYC, Intel Xeon).", "vibrations by B3LYP-D4 in C-PCM water, in PySCF, 26 runs (26 to 46 atoms): 543 to 2,923 s each on 32 vCPUs (AMD EPYC, Intel Xeon).", "search by a learned potential (OrbMol-v2) plus a model of solvation, 3 runs (20 to 27 atoms): 37 to 636 s each on 16 vCPUs (AMD EPYC, Intel Xeon).", "relaxation of the lowest candidates by B3LYP-D4 in C-PCM water, in PySCF, 2 runs (26 to 27 atoms): 52 to 78 s each on 16 vCPUs (AMD EPYC).", "relaxation of the lowest candidates by B3LYP-D4 in C-PCM water, in PySCF (20 atoms): 182 s on 8 vCPUs (AMD EPYC).", "vibrations by B3LYP-D4 in C-PCM water, in PySCF (20 atoms): 343 s on 16 vCPUs (AMD EPYC).", "search by a learned potential (OrbMol-v2) plus a model of solvation, 2 runs (2 to 3 atoms): 10 to 13 s each on 4 vCPUs (AMD EPYC).", "relaxation of the lowest candidates by B3LYP-D4 in C-PCM water, in PySCF, 2 runs (2 to 3 atoms): 12 to 17 s each on 4 vCPUs (AMD EPYC).", "vibrations by B3LYP-D4 in C-PCM water, in PySCF, 2 runs (2 to 3 atoms): 4 to 7 s each on 4 vCPUs (AMD EPYC).", "def2-TZVPD single points in PySCF, in four functionals in SMD water, and in ωB97M-V also in C-PCM and a vacuum, 6 runs (46 atoms): 1,444 to 1,986 s each on 16 vCPUs (AMD EPYC).", "def2-TZVPD single points in PySCF, in four functionals in SMD water, and in ωB97M-V also in C-PCM and a vacuum, 4 runs (2 to 26 atoms): 5 to 874 s each on 4 vCPUs (AMD EPYC, Intel Xeon).", "def2-TZVPD single points in PySCF, in four functionals in SMD water, and in ωB97M-V also in C-PCM and a vacuum (27 atoms): 598 s on 8 vCPUs (AMD EPYC)."]}